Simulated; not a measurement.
{"formula": "BaAu2SiSe4", "space_group": "I222", "property": "effective masses", "method": {"name": "r²SCAN+rVV10 without spin–orbit coupling or phonons, as the bare bands' conductivity masses, averaged over each edge's carriers at 300 K", "program": "The DFT code and BoltzTraP2 26.3.1", "known_error": "In our tests against HSE06 with spin–orbit coupling, r²SCAN's mean masses were 8% off for the electrons of 12 semiconductors and 13% off for the holes of nine, which were mostly too light."}, "notes": ["A carrier's mass is the harmonic mean over directions.", "The distance to the next band is the least at one k-point, among the states within 0.1 eV of the edge.", "Spin–orbit coupling on its heavy atoms can change the masses markedly.", "Coordinates of k are in the reciprocal axes of the conventional cell."], "caution": "The crystal's structure or ground state is in some doubt; see the notes after the results.", "structure": {"cell": {"a": 6.599, "b": 7.921, "c": 8.252}, "sites": [["Ba", "2a", 0, 0, 0], ["Au", "4j", 0, 0.5, 0.1762], ["Si", "2c", 0, 0, 0.5], ["Se", "8k", 0.1929, 0.1739, 0.6605]], "relaxed_in": "r²SCAN+rVV10", "starting_structure": "a calculated one, made by putting other elements into a structure from the Materials Project or the Crystallography Open Database and relaxing it with the learned potential PET-OMat"}, "values": {"electron_mass_mₑ": 0.27, "electron_masses_by_direction_mₑ": {"along a": 0.21, "along b": 0.27, "along c": 0.4}, "electron_density_of_states_mass_mₑ": 0.28, "effective_density_of_conduction_states_at_300_K_per_cm3": 3.6e+18, "conduction_bottom_at": "Γ", "distance_to_the_next_conduction_band_eV": 1.77, "hole_mass_mₑ": 0.42, "hole_masses_by_direction_mₑ": {"along b": 0.25, "along c": 0.41, "along a": 1.6}, "hole_density_of_states_mass_mₑ": 0.56, "effective_density_of_valence_states_at_300_K_per_cm3": 1e+19, "valence_top_at": "zone-boundary point k = (0, 0, 1)", "distance_to_the_next_valence_band_eV": 1.09}, "ground_state": {"method": "r²SCAN+rVV10", "program": "dft", "energy_above_hull_meV_per_atom": 26, "magnetic_order": "none"}, "notes_on_the_results": {"notes": ["The remaining notes are on the crystal's structure and ground state.", "At its size, the gap in r²SCAN+rVV10 is typically 20 to 40% too narrow, by our tests, and can be under half the real one."]}, "run_times": {"this_property": ["r²SCAN+rVV10 single point with band energies (8 atoms, 96 k-points, bands at 51 k-points): 32 s on 4 vCPUs (AMD EPYC).", "r²SCAN+rVV10 single point with band energies, 5 runs (8 atoms, 96 k-points): from 16 s (bands at 249 k-points) to 22 s (bands at 180 k-points) on 16 vCPUs (AMD EPYC), summing to 96 s.", "BoltzTraP2, band interpolation and Boltzmann transport (8 atoms, 2 bands, 540 irreducible k-points): 16 s on 4 vCPUs (Intel Xeon).", "Together these used 29 vCPU-minutes."]}}